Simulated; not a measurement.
{"formula": "Tl2Ba2O5", "space_group": "Pnma", "property": "relaxed structure and formation energy", "method": {"name": "r²SCAN", "program": "our DFT code", "known_error": "On oxides and halides in our tests, it missed measured formation enthalpies by 0.07 eV per atom and volumes by 1% on average. Its competing phases and elements may have used any of our builds. Put on one zero, their energies agreed within 0.13 meV per atom in nine of ten, but about one magnetic run in fifty ended in another state."}, "notes": ["A learned potential took the relaxation's first steps, and DFT finished it. No distortion of lower symmetry was looked for, except any that an order of spins or orbitals brings, so the crystal may be unstable against one.", "The values with spin–orbit coupling rest on a further run, with no atom moved. All the others leave it out. In our tests on six compounds, our DFT code and VASP differed by 0.01 eV per atom on average in the coupling's effect on the formation energy.", "The hull is built from a list of measured and predicted phases of these elements, in the same method. Most of those were relaxed by a learned potential and then loosely by DFT, which in a few left the potential's cell as it was.", "Without spin–orbit coupling, which lowers free atoms of Tl, Pb, Bi and Po, the cohesive energy is too high.", "A label such as Tl1 counts that element's sites, in the structure's order.", "The formation energy is relative to hcp Tl, bcc Ba and O₂ molecules."], "structure": {"cell": {"a": 6.072, "b": 17.265, "c": 6.307}, "sites": [["Tl", "4a", 0, 0, 0], ["Tl", "4c", 0.0249, 0.25, 0.0521], ["Ba", "8d", 0.0056, 0.1108, 0.5161], ["O", "4c", 0.3878, 0.25, 0.1198], ["O", "8d", 0.038, 0.6382, 0.0675], ["O", "8d", 0.2576, 0.5129, 0.729]], "relaxed_in": "r²SCAN", "before_relaxation": {"source": "a measured one from the Crystallography Open Database", "space_group": "Pnma", "cell": {"a": 6.05, "b": 17.258, "c": 6.264}, "sites": [["Tl", "4a", 0, 0, 0], ["Tl", "4c", 0.0329, 0.25, 0.0553], ["Ba", "8d", 0.0156, 0.1104, 0.5155], ["O", "4c", 0.393, 0.25, 0.117], ["O", "8d", 0.026, 0.637, 0.07], ["O", "8d", 0.237, 0.513, 0.73]]}}, "values": {"formation_energy_eV_per_atom": -1.769, "energy_above_hull_meV_per_atom": 0, "cohesive_energy_eV_per_atom": 4.26, "band_gap_eV": 0.77, "gap_is_direct": true, "least_direct_gap_eV": 0.77, "density_g_per_cm3": 7.67, "volume_Å3_per_atom": 18.37, "magnetic_order": "none", "formation_energy_with_spin_orbit_eV_per_atom": -1.754, "band_gap_with_spin_orbit_eV": 0.77, "least_direct_gap_with_spin_orbit_eV": 0.77, "dimensions_of_bonding": 3, "is_polar": false, "nearest_neighbours_Å": {"Tl–O": 2.07, "Ba–O": 2.65}, "neighbours": {"Tl1": "6 O (2 at 2.07, 2 at 2.33 and 2 at 2.43 Å, the nearest two 180° apart)", "Tl2": "4 O (2 at 2.11, 1 at 2.23 and 1 at 2.24 Å) [TlO₄ tetrahedron, angles 101 to 133°]", "Ba": "8 O at 2.65 to 3.35 Å [1 more O at 3.72 Å]", "O1": "2 Tl at 2.23 and 2.24 Å (123° apart) and 2 Ba at 2.65 Å", "O2": "2 Tl at 2.11 and 2.43 Å (145° apart) and 3 Ba (1 at 2.68, 1 at 2.83 and 1 at 3.35 Å)", "O3": "2 Tl at 2.07 and 2.33 Å (168° apart) and 4 Ba at 2.79 to 3.07 Å"}, "shortest_distances_of_other_pairs_Å": {"Tl–Ba": 3.56, "Ba–Ba": 3.83, "Tl–Tl": 3.93}, "lowest_mixture_of_other_formulas": [{"formula": "Tl2Ba3O6", "space_group": "I4/mmm", "share_of_atoms": 0.611, "formation_energy_eV_per_atom": -1.942, "structure_is_by_analogy": true}, {"formula": "Tl2BaO4", "space_group": "Pnma", "share_of_atoms": 0.389, "formation_energy_eV_per_atom": -1.443, "structure_is_from": "the Materials Project"}], "energy_above_that_mixture_meV_per_atom": -21}, "measured": ["Measured at an unlisted temperature: a = 6.050 Å, b = 17.258 Å and c = 6.264 Å (Schenck and Müller-Buschbaum, Zeitschrift für anorganische und allgemeine Chemie, 1974; COD 2002209). The relaxed volume is 1.1% larger. In the measured cell, the relaxed fractional coordinates put every atom within 0.13 Å of its measured place.", "Measured: volume 18.17 Å³/atom (diffraction)."], "notes_on_the_results": {"notes": ["Through its 6 O, Tl1 shares faces with 6 Ba, edges with 2 Ba, and corners with 6 Tl (Tl–O–Tl 145 to 168°). Through its 4 O, Tl2 shares edges with 2 Ba, and corners with 4 Tl (Tl–O–Tl 123 to 145°) and 6 Ba. Through its 8 O, Ba shares faces with 3 Tl and 3 Ba, edges with 2 Tl, and corners with 3 Tl and 9 Ba.", "Another structure of this formula, one built by analogy with a form of Ba₂In₂O₅, in space group Ima2, lies 4 meV per atom above the crystal, which counts as a tie, and has nearly the same volume.", "The relaxed crystal is itself among the listed phases, one from the Materials Project, and the Materials Project or the COD lists a sample in its space group.", "No moments survive from a start with parallel spins.", "The band gap is direct, at Γ.", "At its size, the gap in r²SCAN is typically 20 to 40% too narrow, by our tests, and can be under half the real one."]}, "run_times": {"relaxation_and_ground_state": ["The learned potential PET-MAD, first guess at the structure, which DFT may not use (36 atoms): 12 s on 4 vCPUs (AMD EPYC).", "Our DFT code, r²SCAN single point, 2 runs (36 atoms): 14 s (18 k-points, spin-polarised) and 15 s (60 k-points) on 16 vCPUs (AMD EPYC).", "Our DFT code, r²SCAN single point (36 atoms, 18 k-points): 20 s on 4 vCPUs (AMD EPYC).", "Our DFT code, r²SCAN relaxation (36 atoms, 32 k-points, 9 steps): 26 s on 16 vCPUs (AMD EPYC).", "Our DFT code, r²SCAN single point with band energies, 2 runs (36 atoms, 40 k-points): 14 s (bands at 4 k-points) and 34 s (bands at 69 k-points) on 16 vCPUs (AMD EPYC).", "Our DFT code, r²SCAN+SOC single point with band energies (36 atoms, 18 k-points, bands at 14 k-points): 37 s on 16 vCPUs (AMD EPYC).", "Together these used 39 vCPU-minutes."]}}